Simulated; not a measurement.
{"formula": "Y4MgZnAl2", "space_group": "R-3m", "property": "plasma frequency and Fermi velocity", "method": {"name": "r²SCAN", "program": "Our DFT code and BoltzTraP2 26.3.1", "known_error": "In our tests on 28 metals, its plasma frequencies missed the measured ones by 13% in the median and were mostly too high, most of all in the magnets Fe and FeSn, at 1.7 and 2.6 times the measured."}, "notes": ["BoltzTraP2 interpolated the bands from 826 irreducible k-points. The sums over the Fermi surface are at 300 K, without spin–orbit coupling. The plasma frequency is Drude's, unscreened. All electrons are taken to have one mean free path λ, which isn't calculated. Correlations that make electrons heavier are left out."], "structure": {"cell": {"a": 5.142, "c": 25.196}, "sites": [["Y", "6c", 0, 0, 0.1296], ["Y", "6c", 0, 0, 0.3802], ["Mg", "3a", 0, 0, 0], ["Zn", "3b", 0, 0, 0.5], ["Al", "6c", 0, 0, 0.2549]], "relaxed_in": "r²SCAN", "starting_structure": "a calculated one from the Alexandria database"}, "values": {"plasma_frequency_eV": 2.87, "rms_fermi_velocity_1e5_m_per_s": 3.69, "resistivity_times_mean_free_path_1e-16_ohm_m2": 23.8, "lowest_plasma_frequency_eV": 2.76, "highest_plasma_frequency_eV": 3.08, "resistivity_times_mean_free_path_along_best_axis_1e-16_ohm_m2": 21.8, "resistivity_times_mean_free_path_along_worst_axis_1e-16_ohm_m2": 24.9}, "ground_state": {"method": "r²SCAN", "program": "our DFT code", "energy_above_hull_meV_per_atom": 0, "magnetic_order": "none"}, "repeats": [{"of": "a sum over the Fermi surface", "report": ["Fermi surface at 300 K, on the structure that our DFT code relaxed, by BoltzTraP2 on VASP's bands in r²SCAN without spin–orbit coupling.", "The plasma frequency is 2.77 eV in the ab plane and 3.09 along c, with a root mean square of 2.88. The root-mean-square velocity is 3.71 × 10⁵ m/s. On its own k-mesh and at 300 K, this sum has 0.55 states per eV and atom at the Fermi level.", "With one mean free path for all electrons, the resistivity times that path is 24.9 × 10⁻¹⁶ Ω m² in the ab plane and 21.8 along c, with a harmonic mean of 23.8.", "Each run chooses its own uniform k-mesh, which here has 8,788 points, so part of any difference from another run may be the mesh's."], "run_times": {"this_calculation": ["BoltzTraP2, band interpolation and Boltzmann transport, 4 runs (8 atoms): from 4 s (5 bands, 58 irreducible k-points) to 7 s (5 bands, 826 irreducible k-points) on 4 vCPUs, summing to 19 s."]}}], "notes_on_the_results": {"notes": ["The plasma frequency is 2.76 eV in the ab plane and 3.08 along c, with a root mean square of 2.87. On their own k-mesh, these sums have 0.56 states per eV and atom at the Fermi level.", "The resistivity times λ is 24.9 × 10⁻¹⁶ Ω m² in the ab plane and 21.8 along c, with a harmonic mean of 23.8."]}, "run_times": {"this_property": ["Our DFT code, r²SCAN single point with band energies (8 atoms, 256 k-points, bands at 58 k-points): 16 s on 4 vCPUs (AMD EPYC).", "Our DFT code, r²SCAN single point with band energies, 6 runs (8 atoms, 256 k-points): from 8 s (bands at 132 k-points) to 17 s (bands at 826 k-points) on 16 vCPUs (AMD EPYC), summing to 72 s.", "BoltzTraP2, band interpolation and Boltzmann transport, 4 runs (8 atoms, 4 bands): from 4 s (132 irreducible k-points) to 5 s (826 irreducible k-points) on 4 vCPUs (AMD EPYC), summing to 19 s.", "Together these used 22 vCPU-minutes."]}}